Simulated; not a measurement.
{"formula": "CaMgAuGa", "space_group": "Amm2", "property": "Bader charges", "method": {"name": "r²SCAN, with Bader's analysis of the density", "program": "our DFT code", "known_error": "In our tests on over 100 crystals, our DFT code's and VASP's mean charges of an element differed by 0.01 e in the median, and by about 0.3 e at most, in perchlorates, where our DFT code's match a calculation with all the electrons."}, "notes": ["Sites are numbered by element in the order of the structure's list, and are given only where an element's atoms differ by 0.05 e or more.", "A Bader charge is not an oxidation state: in a salt it's usually smaller, and in an alloy it also counts how the atoms share the space.", "Our own script averages the atoms' charges, and gives any maximum of the density on a bond between two like atoms of a non-metal or metalloid to those atoms.", "Electrons between the atoms, as in an electride, count as an atom's unless the density has a maximum there.", "The values leave out spin–orbit coupling."], "structure": {"cell": {"a": 7.571, "b": 4.389, "c": 10.345}, "sites": [["Ca", "2a", 0, 0, 0], ["Ca", "2b", 0.5, 0, 0.1361], ["Mg", "4c", 0.1999, 0, 0.717], ["Au", "2a", 0, 0, 0.2887], ["Au", "2b", 0.5, 0, 0.8548], ["Ga", "4c", 0.309, 0, 0.4267]], "relaxed_in": "r²SCAN", "starting_structure": "a calculated one from the Open Quantum Materials Database"}, "values": {"mean_charges_e": {"Ca": 1.36, "Mg": 1.38, "Au": -2.23, "Ga": -0.52}, "charges_of_unlike_sites_e": {"Au1": -2.53, "Au2": -1.93}, "mean_basin_volumes_Å3": {"Ca": 14.8, "Mg": 8.6, "Au": 36.3, "Ga": 26.3}}, "ground_state": {"method": "r²SCAN", "program": "our DFT code", "energy_above_hull_meV_per_atom": 65, "magnetic_order": "none"}, "run_times": {"this_property": ["Our DFT code, r²SCAN single point with Bader charges (8 atoms, 540 k-points): 41 s on 4 vCPUs (Intel Xeon)."]}}